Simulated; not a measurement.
{"formula": "Ba14Cu2In4N7", "space_group": "P2/m", "property": "band gap", "method": {"name": "HSE06, without phonons or spin–orbit coupling", "program": "dft", "known_error": "In our tests HSE06 gave no result for about one crystal in 500."}, "notes": ["The remaining notes are on the crystal's structure and ground state.", "r²SCAN+rVV10 can give a metal moments that are too large, or that the real one lacks, and can choose the wrong order."], "caution": "The crystal's structure or ground state is in some doubt; see the notes after the results.", "structure": {"cell": {"a": 9.206, "b": 8.061, "c": 21.632, "beta": 102.27}, "sites": [["Ba", "1a", 0, 0, 0], ["Ba", "1b", 0, 0.5, 0], ["Ba", "2k", 0, 0.2494, 0.5], ["Ba", "2m", 0.1146, 0, 0.1981], ["Ba", "2m", 0.2463, 0, 0.4116], ["Ba", "2m", 0.3353, 0, 0.5922], ["Ba", "2m", 0.414, 0, 0.7882], ["Ba", "2n", 0.2494, 0.5, 0.4169], ["Ba", "2n", 0.3293, 0.5, 0.591], ["Ba", "4o", 0.0766, 0.2573, 0.6899], ["Ba", "4o", 0.2491, 0.2498, 0.8915], ["Ba", "4o", 0.3395, 0.2667, 0.0865], ["Cu", "1d", 0.5, 0, 0], ["Cu", "1e", 0.5, 0.5, 0], ["Cu", "2l", 0.5, 0.2423, 0.5], ["In", "2n", 0.1436, 0.5, 0.1967], ["In", "2n", 0.4337, 0.5, 0.7794], ["In", "4o", 0.3708, 0.3014, 0.2835], ["N", "2m", 0.0573, 0, 0.6171], ["N", "2m", 0.1482, 0, 0.8051], ["N", "2m", 0.4807, 0, 0.9128], ["N", "2n", 0.047, 0.5, 0.6021], ["N", "2n", 0.2947, 0.5, 0.9945], ["N", "4o", 0.3008, 0.2407, 0.5025]], "relaxed_in": "r²SCAN+rVV10", "starting_structure": "a measured one from the Crystallography Open Database"}, "values": {"band_gap_eV": null}, "ground_state": {"method": "r²SCAN+rVV10", "program": "dft", "energy_above_hull_meV_per_atom": 51, "band_gap_eV": 0.0, "magnetic_order": "antiferromagnetic"}, "notes_on_the_results": {"notes": ["HSE06 gave no result. It could not be settled whether the bands cross in HSE06.", "The remaining notes are on the crystal's structure and ground state.", "The ground state's bands, in r²SCAN+rVV10, touch or overlap only slightly, and that functional can close a real gap."]}, "run_times": {"this_property": ["HSE06 single point with band energies (108 atoms, 2 k-points, bands at 3 k-points, spin-polarised): 11 min on 32 vCPUs (Intel Xeon).", "PBEsol+U single point (108 atoms, 2 k-points, spin-polarised): 42 s on 16 vCPUs (AMD EPYC).", "HSE06 single point (108 atoms, 2 k-points, spin-polarised): 3.0 min on 32 vCPUs (AMD EPYC).", "Together these used 7.6 vCPU-hours."]}}